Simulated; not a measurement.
{"series": "Ions by the loss of OMe from MCl2(OMe), in the gas", "what_changes": "the central atom, M", "about": "These values are gathered from the members' own records, and the series may have further members that aren't given here. A pair of members is compared in the methods that have both. The methods disagree on it if two put it in opposite orders, each by more than any stated margin, and it's otherwise too close to tell if one is within that margin. Signs are counted likewise. A percentage is null where the mean size is within the margin. Agreement between methods doesn't show that they're right.", "quantities": [{"quantity": "the threshold at 0 K of dissociative attachment, with the electron on what is lost, in eV", "methods_and_checks": ["A threshold is the least energy that an electron has to bring for the parts at rest, with no barrier or resonance calculated, and a negative one means that the step gives out energy. Single points in PySCF, in a triple-zeta basis with diffuse functions (quadruple zeta for CCSD(T)), on ωB97X-D3(BJ) structures, with a shared spin–orbit shift and, unless the value is vertical, zero-point energy. A member may never have been made. Each ion has the lowest form that any start reached. Other isomers weren't searched for, and may lie lower. Thresholds of attachment aren't checked against measurements."], "members": [{"member": "e⁻ + ScCl2(OMe) → ScCl2 + OCH3⁻", "note": "ωB97M-V is 0.46 eV from CCSD(T) for this value, so the main value is unsure.", "ωB97M-V": 3.51, "PBE0-D3(BJ)": 3.6, "r²SCAN-D4": 3.6, "B2GP-PLYP-D3(BJ)": 3.8, "CCSD(T)": 3.97}, {"member": "e⁻ + YCl2(OMe) → YCl2 + OCH3⁻", "ωB97M-V": 3.59, "PBE0-D3(BJ)": 3.47, "r²SCAN-D4": 3.48, "B2GP-PLYP-D3(BJ)": 3.55, "CCSD(T)": 3.62}, {"member": "e⁻ + LaCl2(OMe) → LaCl2 + OCH3⁻", "ωB97M-V": 3.57, "PBE0-D3(BJ)": 3.4, "r²SCAN-D4": 3.35, "B2GP-PLYP-D3(BJ)": 3.45, "CCSD(T)": 3.54}, {"member": "e⁻ + ZrCl2(OMe) → ZrCl2 + OCH3⁻", "ωB97M-V": 3.77, "PBE0-D3(BJ)": 3.7, "r²SCAN-D4": 3.7, "B2GP-PLYP-D3(BJ)": 3.86, "CCSD(T)": 3.87}, {"member": "e⁻ + HfCl2(OMe) → HfCl2 + OCH3⁻", "note": "In the reference determinant of CCSD(T), HfCl2 is a mixture of spins (⟨S²⟩ is 0.51, against 0.00 for a pure singlet), which makes CCSD(T) and B2GP-PLYP-D3(BJ) less sure.", "ωB97M-V": 3.62, "PBE0-D3(BJ)": 3.81, "r²SCAN-D4": 3.92, "B2GP-PLYP-D3(BJ)": 3.87, "CCSD(T)": 3.73}, {"member": "e⁻ + TaCl2(OMe) → TaCl2 + OCH3⁻", "note": "The methods disagree on the spin of TaCl2: the doublet is lower in ωB97M-V, by up to 0.03 eV. The relaxed TaCl2 is taken as the quartet in every method. In ωB97M-V, TaCl2(OMe) is a mixture of spins (⟨S²⟩ is 0.26, against 0.00 for a pure singlet), and no energy is corrected for that.", "ωB97M-V": 3.68, "PBE0-D3(BJ)": 3.45, "r²SCAN-D4": 3.53, "B2GP-PLYP-D3(BJ)": 3.68, "CCSD(T)": 3.59}, {"member": "e⁻ + MoCl2(OMe) → MoCl2 + OCH3⁻", "ωB97M-V": 2.32, "PBE0-D3(BJ)": 2.34, "r²SCAN-D4": 2.39, "B2GP-PLYP-D3(BJ)": 2.47, "CCSD(T)": 2.4}, {"member": "e⁻ + BCl2(OMe) → BCl2 + OCH3⁻", "ωB97M-V": 4.39, "PBE0-D3(BJ)": 4.2, "r²SCAN-D4": 4.05, "B2GP-PLYP-D3(BJ)": 4.3, "CCSD(T)": 4.32}, {"member": "e⁻ + AlCl2(OMe) → AlCl2 + OCH3⁻", "ωB97M-V": 3.38, "PBE0-D3(BJ)": 3.15, "r²SCAN-D4": 3.14, "B2GP-PLYP-D3(BJ)": 3.35, "CCSD(T)": 3.39}, {"member": "e⁻ + GaCl2(OMe) → GaCl2 + OCH3⁻", "ωB97M-V": 2.11, "PBE0-D3(BJ)": 2.04, "r²SCAN-D4": 2.01, "B2GP-PLYP-D3(BJ)": 2.2, "CCSD(T)": 2.27}, {"member": "e⁻ + InCl2(OMe) → InCl2 + OCH3⁻", "ωB97M-V": 1.38, "PBE0-D3(BJ)": 1.27, "r²SCAN-D4": 1.24, "B2GP-PLYP-D3(BJ)": 1.38, "CCSD(T)": 1.45}, {"member": "e⁻ + SiCl2(OMe) → SiCl2 + OCH3⁻", "ωB97M-V": 1.38, "PBE0-D3(BJ)": 1.62, "r²SCAN-D4": 1.73, "B2GP-PLYP-D3(BJ)": 1.6, "CCSD(T)": 1.52}, {"member": "e⁻ + GeCl2(OMe) → GeCl2 + OCH3⁻", "ωB97M-V": 0.12, "PBE0-D3(BJ)": 0.24, "r²SCAN-D4": 0.31, "B2GP-PLYP-D3(BJ)": 0.25, "CCSD(T)": 0.21}, {"member": "e⁻ + SnCl2(OMe) → SnCl2 + OCH3⁻", "ωB97M-V": -0.2, "PBE0-D3(BJ)": -0.15, "r²SCAN-D4": -0.07, "B2GP-PLYP-D3(BJ)": -0.22, "CCSD(T)": -0.19}, {"member": "e⁻ + SbCl2(OMe) → SbCl2 + OCH3⁻", "ωB97M-V": 1.59, "PBE0-D3(BJ)": 1.55, "r²SCAN-D4": 1.54, "B2GP-PLYP-D3(BJ)": 1.65, "CCSD(T)": 1.68}], "agreement": {"margin": 0.05, "all methods": {"on_each_member's_sign": {"agree": 15, "disagree": 0}, "on_each_pair's_order": {"agree": 91, "disagree": 8, "too_close_to_tell": 6}}, "PBE0-D3(BJ) against ωB97M-V": {"on_each_member's_sign": {"agree": 15, "disagree": 0}, "on_each_pair's_order": {"agree": 93, "disagree": 6, "too_close_to_tell": 6}, "mean_difference": -0.0347, "mean_absolute_difference_as_percent_of_the_mean_size": 5.0, "mean_absolute_difference_in_changes_between_members_as_percent_of_their_mean_size": 10.9}, "r²SCAN-D4 against ωB97M-V": {"on_each_member's_sign": {"agree": 15, "disagree": 0}, "on_each_pair's_order": {"agree": 94, "disagree": 6, "too_close_to_tell": 5}, "mean_difference": -0.0193, "mean_absolute_difference_as_percent_of_the_mean_size": 6.6, "mean_absolute_difference_in_changes_between_members_as_percent_of_their_mean_size": 14.6}, "B2GP-PLYP-D3(BJ) against ωB97M-V": {"on_each_member's_sign": {"agree": 15, "disagree": 0}, "on_each_pair's_order": {"agree": 95, "disagree": 4, "too_close_to_tell": 6}, "mean_difference": 0.0653, "mean_absolute_difference_as_percent_of_the_mean_size": 4.1, "mean_absolute_difference_in_changes_between_members_as_percent_of_their_mean_size": 9.0}, "CCSD(T) against ωB97M-V": {"on_each_member's_sign": {"agree": 15, "disagree": 0}, "on_each_pair's_order": {"agree": 93, "disagree": 6, "too_close_to_tell": 6}, "mean_difference": 0.0773, "mean_absolute_difference_as_percent_of_the_mean_size": 4.0, "mean_absolute_difference_in_changes_between_members_as_percent_of_their_mean_size": 8.1}}}, {"quantity": "the threshold at 0 K of dissociative ionisation, in eV", "methods_and_checks": ["A threshold is the least energy that an electron has to bring for the parts at rest, with no barrier or resonance calculated, and a negative one means that the step gives out energy. Single points in PySCF, in a triple-zeta basis with diffuse functions (quadruple zeta for CCSD(T)), on ωB97X-D3(BJ) structures, with a shared spin–orbit shift and, unless the value is vertical, zero-point energy. A member may never have been made. Each ion has the lowest form that any start reached. Other isomers weren't searched for, and may lie lower. The check that follows covers only the members that are marked as within it. On 16 measured thresholds of dissociative ionisation (of halomethanes, three hydrides and three carbonyls), ωB97M-V is off by a mean of 0.25 eV (2.1%), which passes the limit of 3% that was set beforehand, as do its trends."], "members": [{"member": "e⁻ + ScCl2(OMe) → ScCl2⁺ + OCH3 + 2 e⁻", "ωB97M-V": 12.14, "PBE0-D3(BJ)": 11.99, "r²SCAN-D4": 11.92, "B2GP-PLYP-D3(BJ)": 12.31, "CCSD(T)": 12.43}, {"member": "e⁻ + YCl2(OMe) → YCl2⁺ + OCH3 + 2 e⁻", "ωB97M-V": 11.62, "PBE0-D3(BJ)": 11.42, "r²SCAN-D4": 11.38, "B2GP-PLYP-D3(BJ)": 11.67, "CCSD(T)": 11.8}, {"member": "e⁻ + LaCl2(OMe) → LaCl2⁺ + OCH3 + 2 e⁻", "ωB97M-V": 10.89, "PBE0-D3(BJ)": 10.71, "r²SCAN-D4": 10.67, "B2GP-PLYP-D3(BJ)": 10.91, "CCSD(T)": 11.01}, {"member": "e⁻ + ZrCl2(OMe) → ZrCl2⁺ + OCH3 + 2 e⁻", "ωB97M-V": 12.43, "PBE0-D3(BJ)": 12.3, "r²SCAN-D4": 12.29, "B2GP-PLYP-D3(BJ)": 12.59, "CCSD(T)": 12.67}, {"member": "e⁻ + HfCl2(OMe) → HfCl2⁺ + OCH3 + 2 e⁻", "ωB97M-V": 12.74, "PBE0-D3(BJ)": 12.58, "r²SCAN-D4": 12.66, "B2GP-PLYP-D3(BJ)": 12.83, "CCSD(T)": 12.89}, {"member": "e⁻ + TaCl2(OMe) → TaCl2⁺ + OCH3 + 2 e⁻", "note": "In ωB97M-V, TaCl2(OMe) is a mixture of spins (⟨S²⟩ is 0.26, against 0.00 for a pure singlet), and no energy is corrected for that.", "ωB97M-V": 12.86, "PBE0-D3(BJ)": 12.58, "r²SCAN-D4": 12.62, "B2GP-PLYP-D3(BJ)": 12.89, "CCSD(T)": 12.96}, {"member": "e⁻ + MoCl2(OMe) → MoCl2⁺ + OCH3 + 2 e⁻", "ωB97M-V": 12.48, "PBE0-D3(BJ)": 12.35, "r²SCAN-D4": 12.3, "B2GP-PLYP-D3(BJ)": 12.53, "CCSD(T)": 12.56}, {"member": "e⁻ + BCl2(OMe) → BCl2⁺ + OCH3 + 2 e⁻", "ωB97M-V": 13.06, "PBE0-D3(BJ)": 13.01, "r²SCAN-D4": 12.92, "B2GP-PLYP-D3(BJ)": 13.1, "CCSD(T)": 13.21}, {"member": "e⁻ + AlCl2(OMe) → AlCl2⁺ + OCH3 + 2 e⁻", "ωB97M-V": 12.58, "PBE0-D3(BJ)": 12.47, "r²SCAN-D4": 12.49, "B2GP-PLYP-D3(BJ)": 12.66, "CCSD(T)": 12.75}, {"member": "e⁻ + GaCl2(OMe) → GaCl2⁺ + OCH3 + 2 e⁻", "ωB97M-V": 11.7, "PBE0-D3(BJ)": 11.59, "r²SCAN-D4": 11.67, "B2GP-PLYP-D3(BJ)": 11.81, "CCSD(T)": 11.93}, {"member": "e⁻ + InCl2(OMe) → InCl2⁺ + OCH3 + 2 e⁻", "ωB97M-V": 10.93, "PBE0-D3(BJ)": 10.78, "r²SCAN-D4": 10.87, "B2GP-PLYP-D3(BJ)": 11.01, "CCSD(T)": 11.11}, {"member": "e⁻ + SiCl2(OMe) → SiCl2⁺ + OCH3 + 2 e⁻", "ωB97M-V": 12.47, "PBE0-D3(BJ)": 12.46, "r²SCAN-D4": 12.44, "B2GP-PLYP-D3(BJ)": 12.6, "CCSD(T)": 12.69}, {"member": "e⁻ + GeCl2(OMe) → GeCl2⁺ + OCH3 + 2 e⁻", "ωB97M-V": 11.71, "PBE0-D3(BJ)": 11.64, "r²SCAN-D4": 11.69, "B2GP-PLYP-D3(BJ)": 11.83, "CCSD(T)": 11.91}, {"member": "e⁻ + SnCl2(OMe) → SnCl2⁺ + OCH3 + 2 e⁻", "ωB97M-V": 11.2, "PBE0-D3(BJ)": 11.07, "r²SCAN-D4": 11.14, "B2GP-PLYP-D3(BJ)": 11.25, "CCSD(T)": 11.35}, {"member": "e⁻ + SbCl2(OMe) → SbCl2⁺ + OCH3 + 2 e⁻", "ωB97M-V": 11.38, "PBE0-D3(BJ)": 11.26, "r²SCAN-D4": 11.26, "B2GP-PLYP-D3(BJ)": 11.43, "CCSD(T)": 11.5}], "agreement": {"margin": 0.05, "all methods": {"on_each_member's_sign": {"agree": 15, "disagree": 0}, "on_each_pair's_order": {"agree": 98, "disagree": 0, "too_close_to_tell": 7}}, "PBE0-D3(BJ) against ωB97M-V": {"on_each_member's_sign": {"agree": 15, "disagree": 0}, "on_each_pair's_order": {"agree": 98, "disagree": 0, "too_close_to_tell": 7}, "mean_difference": -0.132, "mean_absolute_difference_as_percent_of_the_mean_size": 1.1, "mean_absolute_difference_in_changes_between_members_as_percent_of_their_mean_size": 8.4}, "r²SCAN-D4 against ωB97M-V": {"on_each_member's_sign": {"agree": 15, "disagree": 0}, "on_each_pair's_order": {"agree": 98, "disagree": 0, "too_close_to_tell": 7}, "mean_difference": -0.125, "mean_absolute_difference_as_percent_of_the_mean_size": 1.0, "mean_absolute_difference_in_changes_between_members_as_percent_of_their_mean_size": 11.2}, "B2GP-PLYP-D3(BJ) against ωB97M-V": {"on_each_member's_sign": {"agree": 15, "disagree": 0}, "on_each_pair's_order": {"agree": 100, "disagree": 0, "too_close_to_tell": 5}, "mean_difference": 0.082, "mean_absolute_difference_as_percent_of_the_mean_size": 0.7, "mean_absolute_difference_in_changes_between_members_as_percent_of_their_mean_size": 6.5}, "CCSD(T) against ωB97M-V": {"on_each_member's_sign": {"agree": 15, "disagree": 0}, "on_each_pair's_order": {"agree": 100, "disagree": 0, "too_close_to_tell": 5}, "mean_difference": 0.172, "mean_absolute_difference_as_percent_of_the_mean_size": 1.4, "mean_absolute_difference_in_changes_between_members_as_percent_of_their_mean_size": 7.9}}}, {"quantity": "the threshold at 0 K of dissociative attachment, with the electron on what remains, in eV", "methods_and_checks": ["A threshold is the least energy that an electron has to bring for the parts at rest, with no barrier or resonance calculated, and a negative one means that the step gives out energy. Single points in PySCF, in a triple-zeta basis with diffuse functions (quadruple zeta for CCSD(T)), on ωB97X-D3(BJ) structures, with a shared spin–orbit shift and, unless the value is vertical, zero-point energy. A member may never have been made. Each ion has the lowest form that any start reached. Other isomers weren't searched for, and may lie lower. Thresholds of attachment aren't checked against measurements."], "members": [{"member": "e⁻ + ScCl2(OMe) → ScCl2⁻ + OCH3", "note": "In the reference determinant of CCSD(T), ScCl2⁻ is a mixture of spins (⟨S²⟩ is 0.34, against 0.00 for a pure singlet), which makes CCSD(T) less sure.", "ωB97M-V": 3.4, "PBE0-D3(BJ)": 3.48, "r²SCAN-D4": 3.55, "B2GP-PLYP-D3(BJ)": 3.68, "CCSD(T)": 3.75}, {"member": "e⁻ + YCl2(OMe) → YCl2⁻ + OCH3", "ωB97M-V": 3.47, "PBE0-D3(BJ)": 3.49, "r²SCAN-D4": 3.67, "B2GP-PLYP-D3(BJ)": 3.52, "CCSD(T)": 3.52}, {"member": "e⁻ + LaCl2(OMe) → LaCl2⁻ + OCH3", "ωB97M-V": 3.75, "PBE0-D3(BJ)": 3.65, "r²SCAN-D4": 3.55, "B2GP-PLYP-D3(BJ)": 3.69, "CCSD(T)": 3.62}, {"member": "e⁻ + ZrCl2(OMe) → ZrCl2⁻ + OCH3", "ωB97M-V": 3.68, "PBE0-D3(BJ)": 3.81, "r²SCAN-D4": 3.76, "B2GP-PLYP-D3(BJ)": 3.89, "CCSD(T)": 3.82}, {"member": "e⁻ + HfCl2(OMe) → HfCl2⁻ + OCH3", "ωB97M-V": 3.83, "PBE0-D3(BJ)": 3.9, "r²SCAN-D4": 4.07, "B2GP-PLYP-D3(BJ)": 4.02, "CCSD(T)": 3.93}, {"member": "e⁻ + TaCl2(OMe) → TaCl2⁻ + OCH3", "note": "The methods disagree on the spin of TaCl2⁻: the singlet is lower in r²SCAN-D4, by up to 0.10 eV. The relaxed TaCl2⁻ is taken as the triplet in every method. In ωB97M-V, TaCl2(OMe) is a mixture of spins (⟨S²⟩ is 0.26, against 0.00 for a pure singlet), and no energy is corrected for that.", "ωB97M-V": 3.44, "PBE0-D3(BJ)": 3.48, "r²SCAN-D4": 3.72, "B2GP-PLYP-D3(BJ)": 3.62, "CCSD(T)": 3.52}, {"member": "e⁻ + MoCl2(OMe) → MoCl2⁻ + OCH3", "ωB97M-V": 1.43, "PBE0-D3(BJ)": 1.34, "r²SCAN-D4": 1.44, "B2GP-PLYP-D3(BJ)": 1.61, "CCSD(T)": 1.5}, {"member": "e⁻ + BCl2(OMe) → BCl2⁻ + OCH3", "ωB97M-V": 4.43, "PBE0-D3(BJ)": 4.41, "r²SCAN-D4": 4.35, "B2GP-PLYP-D3(BJ)": 4.57, "CCSD(T)": 4.43}, {"member": "e⁻ + AlCl2(OMe) → AlCl2⁻ + OCH3", "ωB97M-V": 2.41, "PBE0-D3(BJ)": 2.3, "r²SCAN-D4": 2.44, "B2GP-PLYP-D3(BJ)": 2.6, "CCSD(T)": 2.58}, {"member": "e⁻ + GaCl2(OMe) → GaCl2⁻ + OCH3", "ωB97M-V": 0.46, "PBE0-D3(BJ)": 0.43, "r²SCAN-D4": 0.46, "B2GP-PLYP-D3(BJ)": 0.67, "CCSD(T)": 0.71}, {"member": "e⁻ + InCl2(OMe) → InCl2⁻ + OCH3", "ωB97M-V": -0.47, "PBE0-D3(BJ)": -0.57, "r²SCAN-D4": -0.57, "B2GP-PLYP-D3(BJ)": -0.47, "CCSD(T)": -0.37}, {"member": "e⁻ + SiCl2(OMe) → SiCl2⁻ + OCH3", "ωB97M-V": 1.77, "PBE0-D3(BJ)": 1.7, "r²SCAN-D4": 1.77, "B2GP-PLYP-D3(BJ)": 1.93, "CCSD(T)": 1.9}, {"member": "e⁻ + GeCl2(OMe) → GeCl2⁻ + OCH3", "ωB97M-V": 0.16, "PBE0-D3(BJ)": 0.14, "r²SCAN-D4": 0.17, "B2GP-PLYP-D3(BJ)": 0.32, "CCSD(T)": 0.32}, {"member": "e⁻ + SnCl2(OMe) → SnCl2⁻ + OCH3", "ωB97M-V": -0.34, "PBE0-D3(BJ)": -0.39, "r²SCAN-D4": -0.33, "B2GP-PLYP-D3(BJ)": -0.28, "CCSD(T)": -0.23}, {"member": "e⁻ + SbCl2(OMe) → SbCl2⁻ + OCH3", "note": "The methods disagree on the spin of SbCl2⁻: the triplet is lower in PBE0-D3(BJ) and r²SCAN-D4, by up to 0.10 eV. The relaxed SbCl2⁻ is taken as the singlet in every method.", "ωB97M-V": 1.17, "PBE0-D3(BJ)": 1.14, "r²SCAN-D4": 1.19, "B2GP-PLYP-D3(BJ)": 1.33, "CCSD(T)": 1.33}], "agreement": {"margin": 0.05, "all methods": {"on_each_member's_sign": {"agree": 15, "disagree": 0}, "on_each_pair's_order": {"agree": 97, "disagree": 6, "too_close_to_tell": 2}}, "PBE0-D3(BJ) against ωB97M-V": {"on_each_member's_sign": {"agree": 15, "disagree": 0}, "on_each_pair's_order": {"agree": 101, "disagree": 1, "too_close_to_tell": 3}, "mean_difference": -0.0187, "mean_absolute_difference_as_percent_of_the_mean_size": 2.8, "mean_absolute_difference_in_changes_between_members_as_percent_of_their_mean_size": 4.4}, "r²SCAN-D4 against ωB97M-V": {"on_each_member's_sign": {"agree": 15, "disagree": 0}, "on_each_pair's_order": {"agree": 98, "disagree": 3, "too_close_to_tell": 4}, "mean_difference": 0.0433, "mean_absolute_difference_as_percent_of_the_mean_size": 4.1, "mean_absolute_difference_in_changes_between_members_as_percent_of_their_mean_size": 7.5}, "B2GP-PLYP-D3(BJ) against ωB97M-V": {"on_each_member's_sign": {"agree": 15, "disagree": 0}, "on_each_pair's_order": {"agree": 100, "disagree": 2, "too_close_to_tell": 3}, "mean_difference": 0.141, "mean_absolute_difference_as_percent_of_the_mean_size": 6.5, "mean_absolute_difference_in_changes_between_members_as_percent_of_their_mean_size": 5.0}, "CCSD(T) against ωB97M-V": {"on_each_member's_sign": {"agree": 15, "disagree": 0}, "on_each_pair's_order": {"agree": 100, "disagree": 3, "too_close_to_tell": 2}, "mean_difference": 0.116, "mean_absolute_difference_as_percent_of_the_mean_size": 5.8, "mean_absolute_difference_in_changes_between_members_as_percent_of_their_mean_size": 6.0}}}]}